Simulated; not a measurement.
{"subject": "A step of wet etching: the Si–N bond of Si(NH₂)₂(OH)–NHSiH₃, attacked in water by water, helped by acetic acid, with 3 further water molecules", "context": "The cluster is a free molecule that stands for one site of silicon nitride, with no lattice to hold it. The etchant is met in etchants and developers with acetic acid. Clusters and etchants are crossed systematically, so this needn't be a workable etch, and one step's rate isn't a film's etch rate.", "cluster_smiles": "N[Si:1](N)(O)[NH:2][SiH3]", "etchant_smiles": "[OH2:3].CC(O)=O", "numbered_atoms": "1 is the centre, 2 leaves it, and 3 or an atom like it attacks. Protons on N, O, S and halogens are free to move, so the names are of the starting forms.", "total_charge": 0, "method": {"search": "A learned potential (OrbMol-v2), with a correction for the solvent that we fitted to DFT, searched at random for the complexes, intermediates and saddles, with protons passing directly or by way of the other molecules. It kept only paths on which the named etchant breaks the named bond, though a water may bind the centre too, and which leave the cluster's other bonds whole. So an attack by another of the molecules, on another bond or on a capping group may be faster. Most of that search ran on a quicker network that we taught to copy the potential, which then refined the lowest. All structures are closed shells, so no path by way of radicals, or of the solid's own electrons and holes, was searched.", "structures_and_vibrations": "B3LYP-D4 in PySCF, in a C-PCM continuum of water with SMD's radii (but at least 2 Å for metals), then converged the lowest candidates, followed each saddle downhill to both its ends by relaxations in short steps, and gave the vibrations, by differences of its forces. Its basis is def2-SVP on H to F, and def2-TZVP on heavier atoms without the main groups' f functions, with diffuse functions on N, chalcogens and halogens. Every structure, vibration and energy here is from DFT or beyond. ", "energies": "Final energies are single points by PySCF, in the def2-TZVPD basis with density fitting, in SMD's continuum of water at 25 °C, with SMD18's radii for Br and I and at least 2 Å for each metal. Elements past Kr have def2's scalar-relativistic core potentials, and there is no other relativity, no spin–orbit coupling and no counterpoise correction. The second continuum is C-PCM, with 1.2 times the van der Waals radii (1.32 Å for H, and at least 2.4 Å for metals) and no surface tensions. The values in a vacuum are on the same structures. There most ions with two or more negative charges don't bind their last electrons, which only the basis holds in. CCSD(T) is a composite estimate of its basis limit in a vacuum, with ωB97M-V's solvation energy added: Hartree–Fock in quadruple zeta, MP2's correlation extrapolated from triple and quadruple zeta (both by PySCF), and Psi4's DLPNO-CCSD(T) less its local MP2 in triple zeta, with its normal cut-offs, but for a tight one on pairs and looser ones on triples. The bases are jun-cc-pV(n+d)Z for H, B to F and Al to Cl, cc-pwCVnZ for the d block, and aug-cc-pwCVnZ less its highest diffuse shell for the heavier p block, with core potentials from Cu on. The d block's outer cores and the heavier p block's d shells are correlated, and other cores are frozen. On 14 small reactions of ours, the local approximation was 0.014 eV (0.6% of their mean size) from canonical CCSD(T) on average, and at most 0.04 eV (3%), and bound every complex a little too weakly.", "charges_and_bond_orders": "Charges, Wiberg's bond orders (both in intrinsic atomic orbitals) and frontier levels are ωB97M-V's in SMD. Atoms are numbered by their lines in that point's own structure, and angles are in degrees.", "free_energies": "A free energy adds to each method's energy the zero-point and thermal terms of a rigid rotor and harmonic oscillator, with Grimme's free-rotor entropy for soft modes, at 1 mol/L. Each state is the lowest arrangement that was found for it, with no symmetry number or entropy of conformers, so values are for one bond. Changes of conformer and of hydrogen bonds, the moves of protons away from an intermediate's centre or within the reactants' and products' complexes, and a metal's uptake of water are all taken to be fast.", "barriers_and_rates": "The barrier is the largest rise in free energy along the path, from the separate reactants, their complex, or any intermediate that is reached before that rise's top. B3LYP-D4, with estimated thermal terms, judges which minima off the path are so reached. But where such a minimum seemed deep enough to raise the barrier, and its way in lay within about 30 kJ/mol of that top, ωB97M-V at 25 °C settles it for all methods. Every method's barrier is along the path that is lowest by ωB97M-V, which needn't be its own lowest. Rates are Eyring's, with no tunnelling or recrossing. The continuum is that of pure water at 25 °C at every temperature, which is a rough stand-in for a hot or concentrated bath, and its own entropy is counted in the energy. Bringing molecules together costs a gas's entropy here, so a barrier from the separate reactants probably grows too fast with temperature, by roughly 15 kJ/mol in 100 K, and these rates give no reliable activation energy."}, "known_errors": "These calculations missed their check against measurements, in every method. On 31 measured rates of molecules in water, ωB97M-V's barriers are 13 kJ/mol (17%) off on average, which is over a hundredfold in rate. It orders 49 of 53 clearly different pairs of molecules' rates rightly, but its differences are about as far off as the measured ones are large. Against 19 etch rates of Si, Ge and their compounds, each taken as one site's barrier, it's 27 kJ/mol (30%) off, and orders only 16 of 21 clear pairs rightly, so it doesn't predict selectivities. Its 22 activation energies are 30 kJ/mol (51%) too low on average. No molecule tested an oxidation, fluoride's attack on Si, or any bond of Si or Ge but Si–O, and nothing tested HfO₂, ZrO₂, a low-k film or any III–V compound but AlN. For Si–N bonds, ωB97M-V's barriers are 38 kJ/mol (40%) too low on average against six etch rates of silicon nitride, and they wrongly make it faster than silica in dilute HF. Water's own path also runs in such a bath, so a barrier above water's doesn't mean that this etchant slows the step. In our own tests, three new searches in place of the one, with an earlier and less thorough way of following them up, moved 102 barriers by 4 kJ/mol (6%) on average, 13 of them by over 10, and by at most 26. Converging and vibrating the structures again in a triple-zeta basis on every atom moved 21 smaller cases' barriers by 1.2 kJ/mol (1.4%) on average, and by at most 4. The forces leave out the grid's response. Adding it, on a finer grid, moved 34 structures' free energies by 0.3 kJ/mol on average (0.4% of a typical barrier), and by at most 3.", "separate_reactants": {"about": "The zero of every level is the cluster alone at 1 mol/L, and the etchant together with its waters at 1 mol/L, each in the continuum. The etchant's waters are arranged as in a further search, for forms with fewer hydrogen bonds, whose softer vibrations lower the free energy. ", "cluster": {"centre": "Si2", "centre's_charge": 1.8, "centre's_neighbours": [{"atoms": "Si2–N5", "group": "NH(Si), which leaves", "length_ang": 1.723, "bond_order": 0.75, "charge": -1.21, "hydrogen_bonds_accepted": 0}, {"atoms": "Si2–N1", "group": "NH₂", "length_ang": 1.705, "bond_order": 0.84, "charge": -1.05, "hydrogen_bonds_accepted": 0, "angle_from_the_leaving_atom": 107}, {"atoms": "Si2–N3", "group": "NH₂", "length_ang": 1.713, "bond_order": 0.81, "charge": -1.06, "hydrogen_bonds_accepted": 0, "angle_from_the_leaving_atom": 121}, {"atoms": "Si2–O4", "group": "OH", "length_ang": 1.667, "bond_order": 0.7, "charge": -0.92, "hydrogen_bonds_accepted": 0, "angle_from_the_leaving_atom": 100}], "highest_filled_eV": -9.376, "lowest_empty_eV": 0.776}, "etchant_with_its_waters": {"molecules": "C₂H₄O₂ + 4 H₂O", "highest_filled_eV": -10.804, "imaginary_modes_counted_as_real_per_cm": ["11i"]}}, "mechanism": "associative: the centre takes a new group, and the bond breaks afterwards", "lowest_path_found": [{"point": "the reactants' complex", "molecules": "Si₂H₁₀N₃O⁺ + C₂H₃O₂⁻ + 4 H₂O", "free_energy_at_25_C_kJ_per_mol": {"ωB97M-V": 12.2, "PBE0-D3(BJ)": 0.1, "r²SCAN-D4": 0.1, "LC-ωPBE-D3(BJ)": 8.8, "ωB97M-V in C-PCM": 24.5}, "energy_without_thermal_terms_by_ωB97M-V_kJ_per_mol": -67.3, "centre": "Si2", "centre's_charge": 1.84, "centre's_neighbours": [{"atoms": "Si2–N5", "group": "NH(Si), which leaves", "length_ang": 1.692, "bond_order": 0.84, "charge": -1.19, "hydrogen_bonds_accepted": 0}, {"atoms": "Si2–N1", "group": "NH₂", "length_ang": 1.71, "bond_order": 0.82, "charge": -1.02, "hydrogen_bonds_accepted": 1, "angle_from_the_leaving_atom": 112}, {"atoms": "Si2–N3", "group": "NH₃", "length_ang": 1.828, "bond_order": 0.55, "charge": -0.81, "hydrogen_bonds_accepted": 0, "angle_from_the_leaving_atom": 110}, {"atoms": "Si2–O4", "group": "OH", "length_ang": 1.624, "bond_order": 0.81, "charge": -0.92, "hydrogen_bonds_accepted": 0, "angle_from_the_leaving_atom": 108}]}, {"point": "saddle 1", "what": "Between the two ends of its descents, Si2–O13 forms.", "unstable_mode_per_cm": "116i", "that_mode_mostly_changes": ["Si2–O13"], "free_energy_at_25_C_kJ_per_mol": {"ωB97M-V": 24.4, "PBE0-D3(BJ)": 23.8, "r²SCAN-D4": 18.5, "LC-ωPBE-D3(BJ)": 24.7, "ωB97M-V in C-PCM": 33.4}, "energy_without_thermal_terms_by_ωB97M-V_kJ_per_mol": -58.5, "centre": "Si2", "centre's_charge": 1.78, "centre's_neighbours": [{"atoms": "Si2–N5", "group": "NH(Si), which leaves", "length_ang": 1.711, "bond_order": 0.78, "charge": -1.2, "hydrogen_bonds_accepted": 0}, {"atoms": "Si2–N1", "group": "NH₃", "length_ang": 1.891, "bond_order": 0.51, "charge": -0.78, "hydrogen_bonds_accepted": 0, "angle_from_the_leaving_atom": 98}, {"atoms": "Si2–N3", "group": "NH₂", "length_ang": 1.7, "bond_order": 0.86, "charge": -1.04, "hydrogen_bonds_accepted": 0, "angle_from_the_leaving_atom": 123}, {"atoms": "Si2–O4", "group": "OH", "length_ang": 1.642, "bond_order": 0.75, "charge": -0.94, "hydrogen_bonds_accepted": 0, "angle_from_the_leaving_atom": 117}, {"atoms": "Si2–O13", "group": "OH₂", "length_ang": 2.347, "bond_order": 0.19, "charge": -0.73, "hydrogen_bonds_accepted": 0, "angle_from_the_leaving_atom": 82}]}, {"point": "intermediate 1", "what": "an adduct", "molecules": "Si₂H₁₂N₃O₂⁺ + C₂H₃O₂⁻ + 3 H₂O", "free_energy_at_25_C_kJ_per_mol": {"ωB97M-V": 17.1, "PBE0-D3(BJ)": 11.5, "r²SCAN-D4": 6.5, "LC-ωPBE-D3(BJ)": 11.7, "ωB97M-V in C-PCM": 31.6}, "energy_without_thermal_terms_by_ωB97M-V_kJ_per_mol": -68.4, "centre": "Si2", "centre's_charge": 1.76, "centre's_neighbours": [{"atoms": "Si2–N5", "group": "NH(Si), which leaves", "length_ang": 1.731, "bond_order": 0.76, "charge": -1.19, "hydrogen_bonds_accepted": 0}, {"atoms": "Si2–N1", "group": "NH₂", "length_ang": 1.736, "bond_order": 0.77, "charge": -1.02, "hydrogen_bonds_accepted": 1, "angle_from_the_leaving_atom": 123}, {"atoms": "Si2–N3", "group": "NH₃", "length_ang": 1.974, "bond_order": 0.44, "charge": -0.76, "hydrogen_bonds_accepted": 0, "angle_from_the_leaving_atom": 92}, {"atoms": "Si2–O4", "group": "OH", "length_ang": 1.676, "bond_order": 0.71, "charge": -0.91, "hydrogen_bonds_accepted": 0, "angle_from_the_leaving_atom": 119}, {"atoms": "Si2–O12", "group": "OH₂", "length_ang": 1.857, "bond_order": 0.44, "charge": -0.72, "hydrogen_bonds_accepted": 0, "angle_from_the_leaving_atom": 90}], "imaginary_modes_counted_as_real_per_cm": ["25i"]}, {"point": "saddle 2", "what": "Between the two ends of its descents, H31 moves from O12 to O11.", "unstable_mode_per_cm": "654i", "that_mode_mostly_changes": ["O11–H31", "O12–H31"], "free_energy_at_25_C_kJ_per_mol": {"ωB97M-V": 10.5, "PBE0-D3(BJ)": 4.9, "r²SCAN-D4": -1.6, "LC-ωPBE-D3(BJ)": 4.8, "ωB97M-V in C-PCM": 22.9}, "energy_without_thermal_terms_by_ωB97M-V_kJ_per_mol": -68.3, "note": "By ωB97M-V, with the thermal terms, it lies under a neighbouring minimum, and so is no barrier from that side.", "centre": "Si2", "centre's_charge": 1.76, "centre's_neighbours": [{"atoms": "Si2–N5", "group": "NH(Si), which leaves", "length_ang": 1.736, "bond_order": 0.76, "charge": -1.19, "hydrogen_bonds_accepted": 0}, {"atoms": "Si2–N1", "group": "NH₂", "length_ang": 1.742, "bond_order": 0.75, "charge": -1.01, "hydrogen_bonds_accepted": 1, "angle_from_the_leaving_atom": 123}, {"atoms": "Si2–N3", "group": "NH₃", "length_ang": 1.999, "bond_order": 0.42, "charge": -0.76, "hydrogen_bonds_accepted": 0, "angle_from_the_leaving_atom": 90}, {"atoms": "Si2–O4", "group": "OH", "length_ang": 1.682, "bond_order": 0.7, "charge": -0.92, "hydrogen_bonds_accepted": 0, "angle_from_the_leaving_atom": 119}, {"atoms": "Si2–O12", "group": "OH₂", "length_ang": 1.807, "bond_order": 0.49, "charge": -0.78, "hydrogen_bonds_accepted": 0, "angle_from_the_leaving_atom": 91}], "other_changing_bonds": [{"atoms": "O11–H31", "length_ang": 1.225, "bond_order": 0.4}, {"atoms": "O12–H31", "length_ang": 1.19, "bond_order": 0.43}]}, {"point": "intermediate 2", "what": "an adduct", "molecules": "Si₂H₁₁N₃O₂ + C₂H₄O₂ + 3 H₂O", "free_energy_at_25_C_kJ_per_mol": {"ωB97M-V": 2.4, "PBE0-D3(BJ)": -0.9, "r²SCAN-D4": -7.6, "LC-ωPBE-D3(BJ)": 2.0, "ωB97M-V in C-PCM": 10.3}, "energy_without_thermal_terms_by_ωB97M-V_kJ_per_mol": -88.0, "centre": "Si2", "centre's_charge": 1.77, "centre's_neighbours": [{"atoms": "Si2–N5", "group": "NH(Si), which leaves", "length_ang": 1.742, "bond_order": 0.74, "charge": -1.18, "hydrogen_bonds_accepted": 0}, {"atoms": "Si2–N1", "group": "NH₃", "length_ang": 2.024, "bond_order": 0.4, "charge": -0.77, "hydrogen_bonds_accepted": 0, "angle_from_the_leaving_atom": 89}, {"atoms": "Si2–N3", "group": "NH₂", "length_ang": 1.761, "bond_order": 0.72, "charge": -1.0, "hydrogen_bonds_accepted": 1, "angle_from_the_leaving_atom": 122}, {"atoms": "Si2–O4", "group": "OH", "length_ang": 1.685, "bond_order": 0.69, "charge": -0.92, "hydrogen_bonds_accepted": 0, "angle_from_the_leaving_atom": 119}, {"atoms": "Si2–O12", "group": "OH", "length_ang": 1.76, "bond_order": 0.56, "charge": -0.89, "hydrogen_bonds_accepted": 1, "angle_from_the_leaving_atom": 94}]}, {"point": "saddle 3", "what": "Between the two ends of its descents, H29 moves from O13 to N3 and H35 moves from O11 to O13.", "unstable_mode_per_cm": "541i", "that_mode_mostly_changes": ["O11–H35", "O13–H35"], "free_energy_at_25_C_kJ_per_mol": {"ωB97M-V": 9.6, "PBE0-D3(BJ)": -0.7, "r²SCAN-D4": -10.2, "LC-ωPBE-D3(BJ)": 5.0, "ωB97M-V in C-PCM": 20.2}, "energy_without_thermal_terms_by_ωB97M-V_kJ_per_mol": -74.6, "centre": "Si2", "centre's_charge": 1.77, "centre's_neighbours": [{"atoms": "Si2–N5", "group": "NH(Si), which leaves", "length_ang": 1.738, "bond_order": 0.76, "charge": -1.18, "hydrogen_bonds_accepted": 0}, {"atoms": "Si2–N1", "group": "NH₃", "length_ang": 2.025, "bond_order": 0.4, "charge": -0.77, "hydrogen_bonds_accepted": 0, "angle_from_the_leaving_atom": 89}, {"atoms": "Si2–N3", "group": "NH₂", "length_ang": 1.773, "bond_order": 0.69, "charge": -0.98, "hydrogen_bonds_accepted": 1, "angle_from_the_leaving_atom": 121}, {"atoms": "Si2–O4", "group": "OH", "length_ang": 1.682, "bond_order": 0.69, "charge": -0.92, "hydrogen_bonds_accepted": 0, "angle_from_the_leaving_atom": 120}, {"atoms": "Si2–O12", "group": "OH", "length_ang": 1.756, "bond_order": 0.57, "charge": -0.9, "hydrogen_bonds_accepted": 1, "angle_from_the_leaving_atom": 95}], "other_changing_bonds": [{"atoms": "N3–H29", "length_ang": 1.61, "bond_order": 0.2}, {"atoms": "O11–H35", "length_ang": 1.259, "bond_order": 0.38}, {"atoms": "O13–H29", "length_ang": 1.042, "bond_order": 0.64}, {"atoms": "O13–H35", "length_ang": 1.166, "bond_order": 0.46}]}, {"point": "intermediate 3", "what": "an adduct", "molecules": "Si₂H₁₂N₃O₂⁺ + C₂H₃O₂⁻ + 3 H₂O", "free_energy_at_25_C_kJ_per_mol": {"ωB97M-V": -33.1, "PBE0-D3(BJ)": -41.1, "r²SCAN-D4": -46.9, "LC-ωPBE-D3(BJ)": -37.7, "ωB97M-V in C-PCM": -24.4}, "energy_without_thermal_terms_by_ωB97M-V_kJ_per_mol": -125.4, "centre": "Si2", "centre's_charge": 1.79, "centre's_neighbours": [{"atoms": "Si2–N5", "group": "NH(Si), which leaves", "length_ang": 1.731, "bond_order": 0.78, "charge": -1.18, "hydrogen_bonds_accepted": 0}, {"atoms": "Si2–N1", "group": "NH₃", "length_ang": 1.984, "bond_order": 0.43, "charge": -0.76, "hydrogen_bonds_accepted": 0, "angle_from_the_leaving_atom": 90}, {"atoms": "Si2–N3", "group": "NH₃", "length_ang": 1.975, "bond_order": 0.45, "charge": -0.77, "hydrogen_bonds_accepted": 0, "angle_from_the_leaving_atom": 92}, {"atoms": "Si2–O4", "group": "OH", "length_ang": 1.656, "bond_order": 0.72, "charge": -0.96, "hydrogen_bonds_accepted": 0, "angle_from_the_leaving_atom": 119}, {"atoms": "Si2–O7", "group": "OH", "length_ang": 1.661, "bond_order": 0.72, "charge": -0.91, "hydrogen_bonds_accepted": 1, "angle_from_the_leaving_atom": 123}]}, {"point": "saddle 4", "what": "Between the two ends of its descents, Si2–O12 forms.", "unstable_mode_per_cm": "100i", "that_mode_mostly_changes": ["Si2–O12"], "free_energy_at_25_C_kJ_per_mol": {"ωB97M-V": -0.1, "PBE0-D3(BJ)": 0.0, "r²SCAN-D4": -9.8, "LC-ωPBE-D3(BJ)": -1.6, "ωB97M-V in C-PCM": 7.3}, "energy_without_thermal_terms_by_ωB97M-V_kJ_per_mol": -93.8, "centre": "Si2", "centre's_charge": 1.77, "centre's_neighbours": [{"atoms": "Si2–N5", "group": "NH(Si), which leaves", "length_ang": 1.742, "bond_order": 0.71, "charge": -1.2, "hydrogen_bonds_accepted": 0}, {"atoms": "Si2–N1", "group": "NH₃", "length_ang": 1.965, "bond_order": 0.44, "charge": -0.74, "hydrogen_bonds_accepted": 0, "angle_from_the_leaving_atom": 96}, {"atoms": "Si2–N3", "group": "NH₃", "length_ang": 1.964, "bond_order": 0.45, "charge": -0.75, "hydrogen_bonds_accepted": 0, "angle_from_the_leaving_atom": 98}, {"atoms": "Si2–O4", "group": "OH", "length_ang": 1.703, "bond_order": 0.66, "charge": -0.94, "hydrogen_bonds_accepted": 0, "angle_from_the_leaving_atom": 99}, {"atoms": "Si2–O7", "group": "OH", "length_ang": 1.694, "bond_order": 0.66, "charge": -0.9, "hydrogen_bonds_accepted": 1, "angle_from_the_leaving_atom": 100}, {"atoms": "Si2–O12", "group": "OH₂", "length_ang": 2.402, "bond_order": 0.19, "charge": -0.77, "hydrogen_bonds_accepted": 0, "angle_from_the_leaving_atom": 178}], "other_imaginary_modes_counted_as_real_per_cm": ["33i"]}, {"point": "intermediate 4", "what": "an adduct", "molecules": "Si₂H₁₄N₃O₃⁺ + C₂H₃O₂⁻ + 2 H₂O", "free_energy_at_25_C_kJ_per_mol": {"ωB97M-V": -5.1, "PBE0-D3(BJ)": -5.7, "r²SCAN-D4": -16.5, "LC-ωPBE-D3(BJ)": -9.0, "ωB97M-V in C-PCM": 2.3}, "energy_without_thermal_terms_by_ωB97M-V_kJ_per_mol": -102.1, "centre": "Si2", "centre's_charge": 1.75, "centre's_neighbours": [{"atoms": "Si2–N5", "group": "NH(Si), which leaves", "length_ang": 1.77, "bond_order": 0.67, "charge": -1.2, "hydrogen_bonds_accepted": 0}, {"atoms": "Si2–N1", "group": "NH₃", "length_ang": 1.975, "bond_order": 0.43, "charge": -0.74, "hydrogen_bonds_accepted": 0, "angle_from_the_leaving_atom": 94}, {"atoms": "Si2–N3", "group": "NH₃", "length_ang": 1.977, "bond_order": 0.44, "charge": -0.75, "hydrogen_bonds_accepted": 0, "angle_from_the_leaving_atom": 94}, {"atoms": "Si2–O4", "group": "OH", "length_ang": 1.729, "bond_order": 0.62, "charge": -0.95, "hydrogen_bonds_accepted": 0, "angle_from_the_leaving_atom": 94}, {"atoms": "Si2–O7", "group": "OH", "length_ang": 1.73, "bond_order": 0.6, "charge": -0.9, "hydrogen_bonds_accepted": 1, "angle_from_the_leaving_atom": 93}, {"atoms": "Si2–O12", "group": "OH₂", "length_ang": 1.992, "bond_order": 0.37, "charge": -0.73, "hydrogen_bonds_accepted": 0, "angle_from_the_leaving_atom": 180}]}, {"point": "saddle 5", "what": "Between the two ends of its descents, H25 moves from O12 to O10.", "unstable_mode_per_cm": "699i", "that_mode_mostly_changes": ["O12–H25", "O10–H25"], "free_energy_at_25_C_kJ_per_mol": {"ωB97M-V": -9.9, "PBE0-D3(BJ)": -11.1, "r²SCAN-D4": -24.4, "LC-ωPBE-D3(BJ)": -15.3, "ωB97M-V in C-PCM": -4.4}, "energy_without_thermal_terms_by_ωB97M-V_kJ_per_mol": -97.9, "note": "By ωB97M-V, with the thermal terms, it lies under a neighbouring minimum, and so is no barrier from that side.", "centre": "Si2", "centre's_charge": 1.75, "centre's_neighbours": [{"atoms": "Si2–N5", "group": "NH(Si), which leaves", "length_ang": 1.786, "bond_order": 0.65, "charge": -1.19, "hydrogen_bonds_accepted": 0}, {"atoms": "Si2–N1", "group": "NH₃", "length_ang": 1.989, "bond_order": 0.42, "charge": -0.74, "hydrogen_bonds_accepted": 0, "angle_from_the_leaving_atom": 92}, {"atoms": "Si2–N3", "group": "NH₃", "length_ang": 1.991, "bond_order": 0.42, "charge": -0.75, "hydrogen_bonds_accepted": 0, "angle_from_the_leaving_atom": 93}, {"atoms": "Si2–O4", "group": "OH", "length_ang": 1.744, "bond_order": 0.6, "charge": -0.96, "hydrogen_bonds_accepted": 0, "angle_from_the_leaving_atom": 92}, {"atoms": "Si2–O7", "group": "OH", "length_ang": 1.753, "bond_order": 0.57, "charge": -0.89, "hydrogen_bonds_accepted": 1, "angle_from_the_leaving_atom": 90}, {"atoms": "Si2–O12", "group": "OH", "length_ang": 1.856, "bond_order": 0.48, "charge": -0.81, "hydrogen_bonds_accepted": 1, "angle_from_the_leaving_atom": 179}], "other_changing_bonds": [{"atoms": "O10–H25", "length_ang": 1.186, "bond_order": 0.45}, {"atoms": "O12–H25", "length_ang": 1.237, "bond_order": 0.39}]}, {"point": "intermediate 5", "what": "an adduct", "molecules": "Si₂H₁₃N₃O₃ + C₂H₄O₂ + 2 H₂O", "free_energy_at_25_C_kJ_per_mol": {"ωB97M-V": -9.8, "PBE0-D3(BJ)": -8.0, "r²SCAN-D4": -20.0, "LC-ωPBE-D3(BJ)": -13.2, "ωB97M-V in C-PCM": -4.7}, "energy_without_thermal_terms_by_ωB97M-V_kJ_per_mol": -103.0, "centre": "Si2", "centre's_charge": 1.75, "centre's_neighbours": [{"atoms": "Si2–N5", "group": "NH(Si), which leaves", "length_ang": 1.794, "bond_order": 0.64, "charge": -1.19, "hydrogen_bonds_accepted": 0}, {"atoms": "Si2–N1", "group": "NH₃", "length_ang": 1.998, "bond_order": 0.41, "charge": -0.74, "hydrogen_bonds_accepted": 0, "angle_from_the_leaving_atom": 91}, {"atoms": "Si2–N3", "group": "NH₃", "length_ang": 1.996, "bond_order": 0.41, "charge": -0.75, "hydrogen_bonds_accepted": 0, "angle_from_the_leaving_atom": 92}, {"atoms": "Si2–O4", "group": "OH", "length_ang": 1.751, "bond_order": 0.59, "charge": -0.96, "hydrogen_bonds_accepted": 0, "angle_from_the_leaving_atom": 91}, {"atoms": "Si2–O7", "group": "OH", "length_ang": 1.764, "bond_order": 0.56, "charge": -0.89, "hydrogen_bonds_accepted": 1, "angle_from_the_leaving_atom": 89}, {"atoms": "Si2–O12", "group": "OH", "length_ang": 1.81, "bond_order": 0.53, "charge": -0.87, "hydrogen_bonds_accepted": 1, "angle_from_the_leaving_atom": 179}], "imaginary_modes_counted_as_real_per_cm": ["13i"]}, {"point": "saddle 6", "what": "Between the two ends of its descents, H32 moves from O10 to O14 and H34 moves from O14 to N5.", "unstable_mode_per_cm": "1108i", "that_mode_mostly_changes": ["N5–H34", "O14–H34"], "free_energy_at_25_C_kJ_per_mol": {"ωB97M-V": 9.6, "PBE0-D3(BJ)": 3.3, "r²SCAN-D4": -10.4, "LC-ωPBE-D3(BJ)": 1.2, "ωB97M-V in C-PCM": 18.5}, "energy_without_thermal_terms_by_ωB97M-V_kJ_per_mol": -75.6, "centre": "Si2", "centre's_charge": 1.76, "centre's_neighbours": [{"atoms": "Si2–N5", "group": "NH(Si), which leaves", "length_ang": 1.892, "bond_order": 0.53, "charge": -1.05, "hydrogen_bonds_accepted": 1}, {"atoms": "Si2–N1", "group": "NH₃", "length_ang": 2.027, "bond_order": 0.4, "charge": -0.76, "hydrogen_bonds_accepted": 0, "angle_from_the_leaving_atom": 176}, {"atoms": "Si2–N3", "group": "NH₃", "length_ang": 1.962, "bond_order": 0.45, "charge": -0.75, "hydrogen_bonds_accepted": 0, "angle_from_the_leaving_atom": 90}, {"atoms": "Si2–O4", "group": "OH", "length_ang": 1.754, "bond_order": 0.57, "charge": -0.91, "hydrogen_bonds_accepted": 1, "angle_from_the_leaving_atom": 93}, {"atoms": "Si2–O12", "group": "OH", "length_ang": 1.746, "bond_order": 0.6, "charge": -0.95, "hydrogen_bonds_accepted": 0, "angle_from_the_leaving_atom": 96}, {"atoms": "Si2–O13", "group": "OH", "length_ang": 1.75, "bond_order": 0.58, "charge": -0.93, "hydrogen_bonds_accepted": 0, "angle_from_the_leaving_atom": 91}], "other_changing_bonds": [{"atoms": "N5–H34", "length_ang": 1.314, "bond_order": 0.41}, {"atoms": "O10–H32", "length_ang": 1.068, "bond_order": 0.58}, {"atoms": "O14–H32", "length_ang": 1.429, "bond_order": 0.26}, {"atoms": "O14–H34", "length_ang": 1.21, "bond_order": 0.44}]}, {"point": "intermediate 6", "what": "an adduct", "molecules": "Si₂H₁₄N₃O₃⁺ + C₂H₃O₂⁻ + 2 H₂O", "free_energy_at_25_C_kJ_per_mol": {"ωB97M-V": -37.0, "PBE0-D3(BJ)": -37.1, "r²SCAN-D4": -43.5, "LC-ωPBE-D3(BJ)": -44.7, "ωB97M-V in C-PCM": -22.5}, "energy_without_thermal_terms_by_ωB97M-V_kJ_per_mol": -139.0, "centre": "Si2", "centre's_charge": 1.76, "centre's_neighbours": [{"atoms": "Si2–N5", "group": "NH₂(Si), which leaves", "length_ang": 1.996, "bond_order": 0.43, "charge": -0.93, "hydrogen_bonds_accepted": 0}, {"atoms": "Si2–N1", "group": "NH₃", "length_ang": 1.966, "bond_order": 0.45, "charge": -0.76, "hydrogen_bonds_accepted": 0, "angle_from_the_leaving_atom": 86}, {"atoms": "Si2–N3", "group": "NH₃", "length_ang": 1.962, "bond_order": 0.46, "charge": -0.77, "hydrogen_bonds_accepted": 0, "angle_from_the_leaving_atom": 87}, {"atoms": "Si2–O4", "group": "OH", "length_ang": 1.752, "bond_order": 0.58, "charge": -0.9, "hydrogen_bonds_accepted": 1, "angle_from_the_leaving_atom": 85}, {"atoms": "Si2–O7", "group": "OH", "length_ang": 1.733, "bond_order": 0.62, "charge": -0.95, "hydrogen_bonds_accepted": 0, "angle_from_the_leaving_atom": 173}, {"atoms": "Si2–O12", "group": "OH", "length_ang": 1.735, "bond_order": 0.6, "charge": -0.93, "hydrogen_bonds_accepted": 0, "angle_from_the_leaving_atom": 90}]}, {"point": "saddle 7", "what": "Between the two ends of its descents, Si2–N5 breaks.", "unstable_mode_per_cm": "58i", "that_mode_mostly_changes": ["Si2–N5"], "free_energy_at_25_C_kJ_per_mol": {"ωB97M-V": -21.4, "PBE0-D3(BJ)": -18.0, "r²SCAN-D4": -30.2, "LC-ωPBE-D3(BJ)": -21.5, "ωB97M-V in C-PCM": -7.5}, "energy_without_thermal_terms_by_ωB97M-V_kJ_per_mol": -116.7, "centre": "Si2", "centre's_charge": 1.82, "centre's_neighbours": [{"atoms": "Si2–N5", "group": "NH₂(Si), which leaves", "length_ang": 2.818, "bond_order": 0.09, "charge": -1.0, "hydrogen_bonds_accepted": 0}, {"atoms": "Si2–N1", "group": "NH₃", "length_ang": 1.922, "bond_order": 0.48, "charge": -0.77, "hydrogen_bonds_accepted": 0, "angle_from_the_leaving_atom": 73}, {"atoms": "Si2–N3", "group": "NH₃", "length_ang": 1.949, "bond_order": 0.47, "charge": -0.77, "hydrogen_bonds_accepted": 0, "angle_from_the_leaving_atom": 84}, {"atoms": "Si2–O4", "group": "OH", "length_ang": 1.686, "bond_order": 0.68, "charge": -0.94, "hydrogen_bonds_accepted": 0, "angle_from_the_leaving_atom": 170}, {"atoms": "Si2–O7", "group": "OH", "length_ang": 1.673, "bond_order": 0.73, "charge": -0.94, "hydrogen_bonds_accepted": 0, "angle_from_the_leaving_atom": 77}, {"atoms": "Si2–O12", "group": "OH", "length_ang": 1.708, "bond_order": 0.65, "charge": -0.93, "hydrogen_bonds_accepted": 0, "angle_from_the_leaving_atom": 86}]}, {"point": "the products' complex", "molecules": "SiH₉N₂O₃⁺ + C₂H₃O₂⁻ + SiH₅N + 2 H₂O", "free_energy_at_25_C_kJ_per_mol": {"ωB97M-V": -72.8, "PBE0-D3(BJ)": -77.5, "r²SCAN-D4": -88.0, "LC-ωPBE-D3(BJ)": -75.2, "ωB97M-V in C-PCM": -63.0}, "energy_without_thermal_terms_by_ωB97M-V_kJ_per_mol": -168.6, "centre": "Si2", "centre's_charge": 1.84, "centre's_neighbours": [{"atoms": "Si2–N5", "group": "NH₂(Si), which leaves", "length_ang": 4.047, "bond_order": 0, "charge": -1.01, "hydrogen_bonds_accepted": 1}, {"atoms": "Si2–N1", "group": "NH₃", "length_ang": 1.951, "bond_order": 0.44, "charge": -0.76, "hydrogen_bonds_accepted": 0}, {"atoms": "Si2–N3", "group": "NH₃", "length_ang": 1.959, "bond_order": 0.46, "charge": -0.78, "hydrogen_bonds_accepted": 0}, {"atoms": "Si2–O4", "group": "OH", "length_ang": 1.67, "bond_order": 0.71, "charge": -0.92, "hydrogen_bonds_accepted": 0}, {"atoms": "Si2–O12", "group": "OH", "length_ang": 1.654, "bond_order": 0.73, "charge": -0.93, "hydrogen_bonds_accepted": 1}, {"atoms": "Si2–O13", "group": "OH", "length_ang": 1.647, "bond_order": 0.75, "charge": -0.95, "hydrogen_bonds_accepted": 0}]}], "another_path": {"mechanism": "associative: the centre takes a new group, and the bond breaks afterwards", "points": ["the reactants' complex", "saddle 1", "intermediate 1", "saddle 2", "intermediate 2", {"point": "saddle 8", "what": "Between the two ends of its descents, H25 moves from O14 to N5 and H34 moves from O11 to O14.", "unstable_mode_per_cm": "905i", "that_mode_mostly_changes": ["N5–H25", "O14–H25"], "free_energy_at_25_C_kJ_per_mol": {"ωB97M-V": 30.3, "PBE0-D3(BJ)": 18.3, "r²SCAN-D4": 10.0, "LC-ωPBE-D3(BJ)": 22.1, "ωB97M-V in C-PCM": 41.5}, "energy_without_thermal_terms_by_ωB97M-V_kJ_per_mol": -50.0, "centre": "Si2", "centre's_charge": 1.76, "centre's_neighbours": [{"atoms": "Si2–N5", "group": "NH(Si), which leaves", "length_ang": 1.817, "bond_order": 0.59, "charge": -1.08, "hydrogen_bonds_accepted": 1}, {"atoms": "Si2–N1", "group": "NH₃", "length_ang": 2.041, "bond_order": 0.39, "charge": -0.76, "hydrogen_bonds_accepted": 0, "angle_from_the_leaving_atom": 87}, {"atoms": "Si2–N3", "group": "NH₂", "length_ang": 1.709, "bond_order": 0.85, "charge": -1.03, "hydrogen_bonds_accepted": 0, "angle_from_the_leaving_atom": 122}, {"atoms": "Si2–O4", "group": "OH", "length_ang": 1.725, "bond_order": 0.61, "charge": -0.94, "hydrogen_bonds_accepted": 0, "angle_from_the_leaving_atom": 92}, {"atoms": "Si2–O12", "group": "OH", "length_ang": 1.692, "bond_order": 0.67, "charge": -0.87, "hydrogen_bonds_accepted": 2, "angle_from_the_leaving_atom": 111}], "other_changing_bonds": [{"atoms": "N5–H25", "length_ang": 1.345, "bond_order": 0.38}, {"atoms": "O11–H34", "length_ang": 1.515, "bond_order": 0.2}, {"atoms": "O14–H25", "length_ang": 1.184, "bond_order": 0.46}, {"atoms": "O14–H34", "length_ang": 1.034, "bond_order": 0.64}]}, {"point": "intermediate 7", "what": "an adduct", "molecules": "Si₂H₁₂N₃O₂⁺ + C₂H₃O₂⁻ + 3 H₂O", "free_energy_at_25_C_kJ_per_mol": {"ωB97M-V": -15.5, "PBE0-D3(BJ)": -17.9, "r²SCAN-D4": -25.4, "LC-ωPBE-D3(BJ)": -19.0, "ωB97M-V in C-PCM": -2.9}, "energy_without_thermal_terms_by_ωB97M-V_kJ_per_mol": -106.9, "centre": "Si2", "centre's_charge": 1.78, "centre's_neighbours": [{"atoms": "Si2–N5", "group": "NH₂(Si), which leaves", "length_ang": 1.994, "bond_order": 0.43, "charge": -0.94, "hydrogen_bonds_accepted": 0}, {"atoms": "Si2–N1", "group": "NH₃", "length_ang": 1.969, "bond_order": 0.43, "charge": -0.76, "hydrogen_bonds_accepted": 0, "angle_from_the_leaving_atom": 179}, {"atoms": "Si2–N3", "group": "NH₂", "length_ang": 1.707, "bond_order": 0.85, "charge": -1.04, "hydrogen_bonds_accepted": 0, "angle_from_the_leaving_atom": 91}, {"atoms": "Si2–O4", "group": "OH", "length_ang": 1.661, "bond_order": 0.7, "charge": -0.95, "hydrogen_bonds_accepted": 0, "angle_from_the_leaving_atom": 90}, {"atoms": "Si2–O12", "group": "OH", "length_ang": 1.667, "bond_order": 0.71, "charge": -0.9, "hydrogen_bonds_accepted": 1, "angle_from_the_leaving_atom": 93}]}, {"point": "saddle 9", "what": "Between the two ends of its descents, Si2–N5 breaks and H32 moves from O12 to O10.", "unstable_mode_per_cm": "124i", "that_mode_mostly_changes": ["Si2–N5"], "free_energy_at_25_C_kJ_per_mol": {"ωB97M-V": 9.5, "PBE0-D3(BJ)": 7.7, "r²SCAN-D4": -3.1, "LC-ωPBE-D3(BJ)": 8.5, "ωB97M-V in C-PCM": 19.5}, "energy_without_thermal_terms_by_ωB97M-V_kJ_per_mol": -65.0, "centre": "Si2", "centre's_charge": 1.8, "centre's_neighbours": [{"atoms": "Si2–N5", "group": "NH₂(Si), which leaves", "length_ang": 2.517, "bond_order": 0.17, "charge": -0.98, "hydrogen_bonds_accepted": 0}, {"atoms": "Si2–N1", "group": "NH₃", "length_ang": 1.926, "bond_order": 0.46, "charge": -0.77, "hydrogen_bonds_accepted": 0, "angle_from_the_leaving_atom": 176}, {"atoms": "Si2–N3", "group": "NH₂", "length_ang": 1.697, "bond_order": 0.87, "charge": -1.03, "hydrogen_bonds_accepted": 0, "angle_from_the_leaving_atom": 82}, {"atoms": "Si2–O4", "group": "OH", "length_ang": 1.649, "bond_order": 0.73, "charge": -0.94, "hydrogen_bonds_accepted": 0, "angle_from_the_leaving_atom": 84}, {"atoms": "Si2–O12", "group": "O", "length_ang": 1.604, "bond_order": 0.86, "charge": -1.0, "hydrogen_bonds_accepted": 3, "angle_from_the_leaving_atom": 86}], "other_changing_bonds": [{"atoms": "O10–H32", "length_ang": 1.083, "bond_order": 0.56}, {"atoms": "O12–H32", "length_ang": 1.392, "bond_order": 0.26}]}, "the products' complex"]}, "net_reaction": {"about": "That bond's reaction with the neutral reagent, between separate molecules in the continuum with no explicit water, each at 1 mol/L but for water, which is pure. Against eight measured equilibria, ωB97M-V's net reactions are 28 kJ/mol (109%) too favourable for the four in which HF replaces a borate's OH, and 6 (47%) off on average for the rest.", "smiles": "N[Si](N)(O)N[SiH3] + O >> N[SiH3] + N[Si](N)(O)O", "free_energy_at_25_C_kJ_per_mol": {"ωB97M-V": -39.7, "PBE0-D3(BJ)": -37.1, "r²SCAN-D4": -42.0, "LC-ωPBE-D3(BJ)": -36.2, "CCSD(T)": -38.1, "ωB97M-V in C-PCM": -42.7}, "energy_without_thermal_terms_by_ωB97M-V_kJ_per_mol": -24.9}, "other_saddles_or_held_points": {"about": "These are the structures' own B3LYP-D4 energies, with no thermal terms, above the reactants' complex. None is on the paths above.", "list": [{"between": ["the products' complex", "an adduct"], "is_a_saddle": false, "energy_kJ_per_mol": 15.0, "changing_bonds_ang": ["Si–N 3.42"]}, {"between": ["intermediate 3", "an adduct"], "is_a_saddle": true, "energy_kJ_per_mol": 29.5, "changing_bonds_ang": ["N–H 1.21", "O–H 1.32"]}, {"between": ["an adduct", "an adduct"], "is_a_saddle": true, "energy_kJ_per_mol": 29.6, "changing_bonds_ang": ["O–H 1.50", "O–H 1.21", "O–H 1.04", "O–H 1.21"]}, {"between": ["the reactants' complex", "intermediate 2"], "is_a_saddle": true, "energy_kJ_per_mol": 41.3, "changing_bonds_ang": ["Si–O 2.44"]}]}, "starts_in_the_search": 9111, "series": ["Si–NHSiH₃, with NH₂ or OH on the centre, in which what changes is the number of OH groups on the centre", "Si(NH₂)₂(OH)–NHSiH₃ with each etchant"], "structures_ang": {"the separate cluster": ["N -0.468 0.579 2.081", "Si -0.015 0.574 0.437", "N 1.290 1.677 0.331", "O -1.118 1.071 -0.710", "N 0.180 -1.072 -0.034", "Si -0.251 -1.839 -1.521", "H -0.494 1.441 2.620", "H -1.112 -0.114 2.453", "H 1.650 1.953 -0.581", "H 2.042 1.643 1.017", "H -1.260 2.024 -0.802", "H 0.674 -1.667 0.631", "H -1.722 -1.955 -1.709", "H 0.326 -3.207 -1.509", "H 0.279 -1.109 -2.703"], "the reactants' complex": ["N -1.368 -0.151 -1.008", "Si -1.138 -1.040 0.435", "N 0.242 -0.160 1.248", "O -0.628 -2.578 0.332", "N -2.512 -1.008 1.421", "Si -3.161 -2.253 2.452", "O -0.367 2.576 1.826", "C 2.145 0.245 -3.041", "C 2.156 0.682 -1.591", "O 2.065 1.912 -1.315", "O 2.215 -0.224 -0.700", "O -0.655 2.647 -0.866", "O 2.450 2.696 1.310", "O 1.614 -2.799 -1.077", "H -0.642 -0.228 -1.723", "H -2.280 -0.250 -1.455", "H 1.072 -0.082 0.604", "H -0.014 0.808 1.542", "H 0.200 -2.759 -0.204", "H -3.050 -0.139 1.410", "H -4.181 -1.620 3.320", "H -2.087 -2.849 3.283", "H -3.798 -3.348 1.677", "H -0.589 2.747 0.874", "H -1.105 2.922 2.350", "H 1.141 -0.151 -3.269", "H 2.864 -0.570 -3.207", "H 2.354 1.082 -3.720", "H 0.565 -0.652 2.090", "H 1.445 -2.980 -2.014", "H -1.023 1.732 -0.912", "H 1.540 2.744 1.660", "H 2.324 2.381 0.382", "H 1.911 -1.847 -1.040", "H 0.294 2.512 -1.075"], "saddle 1": ["N -1.284 -2.474 0.077", "Si -1.060 -0.959 -1.034", "N -2.316 -1.340 -2.114", "O 0.457 -1.327 -1.546", "N -1.193 0.238 0.181", "Si -1.828 1.843 0.163", "O 1.182 -2.965 1.419", "C 2.244 1.886 1.324", "C 2.212 0.430 0.907", "O 2.032 -0.451 1.796", "O 2.341 0.157 -0.327", "O 1.574 1.948 -2.168", "O -0.895 0.918 -2.433", "O -0.404 -0.420 3.084", "H -2.084 -2.402 0.715", "H -1.422 -3.330 -0.471", "H -2.690 -0.682 -2.789", "H -2.994 -2.062 -1.883", "H 1.196 -0.847 -1.090", "H -0.963 -0.079 1.130", "H -3.072 1.949 -0.640", "H -2.151 2.183 1.574", "H -0.879 2.876 -0.327", "H 1.728 -3.430 0.769", "H 1.573 -2.052 1.480", "H 1.258 2.325 1.098", "H 2.436 1.995 2.399", "H 2.992 2.443 0.743", "H -0.428 -2.646 0.651", "H 1.936 1.353 -1.456", "H 1.532 2.828 -1.766", "H -1.004 0.708 -3.373", "H 0.013 1.324 -2.362", "H 0.514 -0.361 2.733", "H -0.552 0.423 3.535"], "intermediate 1": ["N 1.149 -1.358 1.121", "Si 1.545 0.271 0.670", "N 3.129 0.227 1.847", "O 1.010 1.512 1.661", "N 2.515 0.659 -0.709", "Si 2.149 0.407 -2.382", "O -1.131 -1.147 2.874", "C -1.951 -2.249 -1.401", "C -2.775 -1.548 -0.338", "O -3.951 -1.887 -0.112", "O -2.189 -0.596 0.311", "O 0.024 0.335 -0.393", "O -0.928 2.693 -0.995", "O -3.089 1.971 0.496", "H 0.604 -1.910 0.460", "H 1.873 -1.950 1.523", "H 3.828 -0.467 1.562", "H 3.606 1.133 1.876", "H 0.133 1.871 1.468", "H 3.490 0.902 -0.540", "H 3.421 0.577 -3.132", "H 1.623 -0.955 -2.653", "H 1.165 1.378 -2.927", "H -1.719 -0.940 2.120", "H -0.261 -1.242 2.418", "H -1.595 -1.512 -2.137", "H -1.059 -2.696 -0.936", "H -2.531 -3.029 -1.908", "H 2.873 0.010 2.816", "H -2.894 1.002 0.469", "H -0.870 -0.130 -0.094", "H -1.790 2.550 -0.524", "H -1.159 2.802 -1.930", "H -3.977 2.063 0.121", "H -0.266 1.252 -0.703"], "saddle 2": ["N 1.109 -1.363 1.189", "Si 1.504 0.252 0.667", "N 3.115 0.207 1.850", "O 1.029 1.533 1.649", "N 2.509 0.573 -0.711", "Si 2.101 0.333 -2.373", "O -1.112 -1.110 2.974", "C -1.856 -2.121 -1.513", "C -2.669 -1.559 -0.369", "O -3.795 -1.987 -0.093", "O -2.122 -0.593 0.320", "O 0.012 0.308 -0.350", "O -0.941 2.720 -1.005", "O -3.133 1.991 0.476", "H 0.552 -1.927 0.548", "H 1.839 -1.950 1.587", "H 3.798 -0.509 1.585", "H 3.610 1.104 1.848", "H 0.157 1.903 1.454", "H 3.498 0.755 -0.553", "H 3.361 0.470 -3.152", "H 1.536 -1.015 -2.646", "H 1.134 1.330 -2.903", "H -1.736 -0.918 2.250", "H -0.261 -1.210 2.477", "H -1.627 -1.319 -2.231", "H -0.894 -2.500 -1.135", "H -2.399 -2.928 -2.019", "H 2.859 0.026 2.826", "H -2.921 1.030 0.467", "H -1.018 -0.193 -0.028", "H -1.802 2.571 -0.543", "H -1.166 2.824 -1.942", "H -4.012 2.060 0.073", "H -0.256 1.211 -0.677"], "intermediate 2": ["N -1.470 -1.577 -1.157", "Si 0.326 -0.652 -1.293", "N -0.543 0.729 -1.955", "O 0.345 -0.867 0.378", "N 0.886 -1.950 -2.311", "Si 2.513 -2.239 -2.802", "O 2.287 2.098 0.683", "C 0.627 1.009 3.996", "C -0.476 1.075 2.980", "O -1.464 0.341 3.013", "O -0.280 1.979 2.040", "O 1.882 0.169 -1.255", "O -1.896 2.036 0.070", "O -3.198 -0.228 0.951", "H -2.106 -1.091 -0.508", "H -1.360 -2.526 -0.788", "H 0.031 1.439 -2.408", "H -1.349 0.544 -2.551", "H -1.962 -1.667 -2.051", "H -2.573 1.356 0.285", "H 2.505 -3.468 -3.641", "H 3.087 -1.139 -3.624", "H 3.452 -2.473 -1.672", "H 1.122 -0.488 0.811", "H 1.450 2.099 1.183", "H 0.919 2.020 4.313", "H 1.506 0.545 3.519", "H 0.323 0.405 4.859", "H -1.369 1.606 -0.672", "H -2.637 -0.066 1.746", "H 2.133 0.620 -2.073", "H 0.224 -2.665 -2.607", "H 2.149 1.420 -0.020", "H -4.097 -0.367 1.282", "H -0.987 1.972 1.280"], "saddle 3": ["N -1.460 -1.581 -1.146", "Si 0.346 -0.673 -1.266", "N -0.525 0.741 -1.886", "O 0.362 -0.924 0.397", "N 0.882 -1.934 -2.335", "Si 2.502 -2.223 -2.857", "O 2.201 2.111 0.734", "C 0.620 1.045 3.972", "C -0.489 1.098 2.949", "O -1.469 0.330 3.035", "O -0.330 1.957 1.997", "O 1.901 0.140 -1.210", "O -1.828 1.931 0.091", "O -3.160 -0.184 1.000", "H -2.089 -1.098 -0.489", "H -1.359 -2.537 -0.793", "H 0.065 1.451 -2.321", "H -1.302 0.557 -2.522", "H -1.955 -1.652 -2.041", "H -2.509 1.240 0.315", "H 2.470 -3.417 -3.743", "H 3.077 -1.094 -3.637", "H 3.447 -2.510 -1.745", "H 1.137 -0.552 0.840", "H 1.347 2.093 1.213", "H 0.958 2.058 4.232", "H 1.476 0.517 3.519", "H 0.305 0.502 4.872", "H -1.285 1.503 -0.688", "H -2.600 -0.035 1.808", "H 2.162 0.605 -2.017", "H 0.210 -2.632 -2.649", "H 2.106 1.419 0.040", "H -4.080 -0.188 1.304", "H -1.133 1.936 1.027"], "intermediate 3": ["N -0.621 -0.839 2.769", "Si -0.942 0.232 1.129", "N -1.226 1.244 -0.543", "O 0.222 1.299 1.632", "N -2.580 0.484 1.626", "Si -3.919 1.388 0.998", "O -0.462 -1.106 0.270", "C 1.381 -0.576 -4.224", "C 0.763 -0.266 -2.874", "O 0.940 0.895 -2.391", "O 0.116 -1.178 -2.281", "O 2.272 1.581 -0.087", "O 3.730 -0.621 0.738", "O 1.782 -2.537 0.883", "H -1.190 -1.690 2.823", "H -0.792 -0.308 3.629", "H -1.403 2.241 -0.384", "H -0.385 1.195 -1.156", "H 0.358 -1.139 2.808", "H -2.831 0.042 2.509", "H -5.052 1.217 1.938", "H -4.327 0.917 -0.353", "H -3.606 2.836 0.865", "H 0.968 1.482 0.999", "H 1.858 1.306 -0.937", "H 1.275 0.281 -4.904", "H 0.942 -1.476 -4.675", "H 2.461 -0.749 -4.077", "H -1.992 0.892 -1.127", "H 0.936 -2.057 0.698", "H 2.826 0.811 0.188", "H 3.049 -1.332 0.850", "H 4.085 -0.471 1.627", "H 1.658 -2.943 1.754", "H -0.292 -1.056 -0.721"], "saddle 4": ["N 0.135 0.007 2.561", "Si -0.553 0.943 0.976", "N -0.791 1.831 -0.760", "O 0.041 2.402 1.623", "N -2.204 1.058 1.519", "Si -3.464 -0.058 1.185", "O -0.613 -0.560 0.197", "C 1.327 -0.467 -4.374", "C 0.944 -0.139 -2.942", "O 1.499 0.871 -2.404", "O 0.102 -0.873 -2.350", "O 1.742 0.871 0.270", "O 2.878 -1.514 1.063", "O 0.516 -2.893 0.912", "H -0.334 -0.892 2.703", "H -0.030 0.568 3.399", "H -0.969 2.829 -0.627", "H 0.016 1.740 -1.397", "H 1.139 -0.193 2.532", "H -2.451 1.868 2.085", "H -3.212 -1.420 1.731", "H -3.726 -0.228 -0.271", "H -4.711 0.456 1.813", "H 0.979 2.543 1.434", "H 1.728 0.838 -0.723", "H 1.202 0.426 -5.005", "H 0.730 -1.294 -4.778", "H 2.394 -0.740 -4.405", "H -1.596 1.446 -1.261", "H 0.020 -2.060 0.693", "H 2.184 0.031 0.545", "H 2.075 -2.092 1.094", "H 3.210 -1.488 1.974", "H 0.140 -3.204 1.749", "H -0.349 -0.615 -0.763"], "intermediate 4": ["N 0.223 0.031 2.583", "Si -0.424 0.941 0.955", "N -0.812 1.844 -0.761", "O 0.043 2.457 1.641", "N -2.087 1.061 1.549", "Si -3.345 -0.062 1.265", "O -0.703 -0.597 0.215", "C 1.376 -0.413 -4.335", "C 1.019 -0.203 -2.875", "O 1.613 0.749 -2.267", "O 0.166 -0.954 -2.331", "O 1.452 0.816 0.295", "O 2.679 -1.401 1.183", "O 0.428 -2.913 0.939", "H -0.196 -0.896 2.691", "H -0.065 0.583 3.395", "H -1.099 2.808 -0.578", "H -0.036 1.880 -1.433", "H 1.236 -0.097 2.662", "H -2.318 1.868 2.124", "H -3.095 -1.426 1.812", "H -3.689 -0.245 -0.174", "H -4.573 0.451 1.939", "H 0.971 2.679 1.488", "H 1.528 0.777 -0.726", "H 1.180 0.515 -4.895", "H 0.804 -1.238 -4.779", "H 2.453 -0.623 -4.420", "H -1.591 1.388 -1.245", "H -0.079 -2.081 0.723", "H 1.940 0.002 0.606", "H 3.375 -1.710 0.583", "H 1.948 -2.068 1.112", "H 0.058 -3.232 1.776", "H -0.383 -0.693 -0.717"], "saddle 5": ["N 0.295 0.058 2.566", "Si -0.384 0.938 0.917", "N -0.895 1.857 -0.774", "O 0.043 2.489 1.591", "N -2.035 1.047 1.588", "Si -3.305 -0.065 1.337", "O -0.769 -0.625 0.223", "C 1.499 -0.369 -4.293", "C 1.114 -0.240 -2.840", "O 1.736 0.689 -2.183", "O 0.259 -0.984 -2.327", "O 1.323 0.809 0.199", "O 2.616 -1.477 1.085", "O 0.292 -2.939 1.019", "H -0.125 -0.863 2.712", "H 0.028 0.634 3.367", "H -1.598 2.564 -0.548", "H -0.126 2.345 -1.242", "H 1.310 -0.072 2.622", "H -2.247 1.854 2.170", "H -3.059 -1.437 1.868", "H -3.719 -0.239 -0.085", "H -4.507 0.450 2.061", "H 0.962 2.722 1.407", "H 1.491 0.739 -1.024", "H 1.359 0.599 -4.799", "H 0.903 -1.142 -4.794", "H 2.569 -0.623 -4.364", "H -1.316 1.233 -1.467", "H -0.191 -2.096 0.782", "H 1.816 0.014 0.514", "H 3.243 -1.809 0.426", "H 1.860 -2.116 1.073", "H -0.043 -3.191 1.892", "H -0.401 -0.751 -0.680"], "intermediate 5": ["N 0.304 0.062 2.595", "Si -0.365 0.952 0.936", "N -0.913 1.877 -0.745", "O 0.024 2.511 1.631", "N -2.024 1.037 1.613", "Si -3.287 -0.076 1.340", "O -0.765 -0.618 0.239", "C 1.524 -0.388 -4.321", "C 1.138 -0.256 -2.874", "O 1.776 0.694 -2.231", "O 0.296 -0.981 -2.337", "O 1.297 0.849 0.226", "O 2.612 -1.527 1.029", "O 0.246 -2.938 1.056", "H -0.130 -0.852 2.744", "H 0.049 0.644 3.396", "H -1.624 2.574 -0.517", "H -0.150 2.371 -1.215", "H 1.316 -0.081 2.642", "H -2.244 1.839 2.199", "H -3.045 -1.455 1.855", "H -3.698 -0.234 -0.086", "H -4.496 0.426 2.063", "H 0.941 2.755 1.451", "H 1.523 0.748 -1.205", "H 1.386 0.579 -4.829", "H 0.926 -1.163 -4.815", "H 2.593 -0.643 -4.388", "H -1.329 1.247 -1.437", "H -0.219 -2.086 0.812", "H 1.782 0.043 0.507", "H 3.179 -1.867 0.322", "H 1.835 -2.138 1.054", "H -0.077 -3.164 1.941", "H -0.382 -0.741 -0.654"], "saddle 6": ["N 0.362 -0.497 -3.386", "Si 1.058 -0.313 -1.492", "N -0.722 0.382 -1.049", "O 1.486 1.334 -1.920", "N 1.586 -0.085 0.311", "Si 1.824 -1.529 1.288", "O 0.803 3.422 -0.263", "C -3.937 -0.498 2.735", "C -2.625 -0.159 2.081", "O -2.064 0.936 2.536", "O -2.119 -0.855 1.196", "O 2.605 -0.896 -2.052", "O 0.385 -1.888 -1.136", "O 0.203 1.523 1.678", "H -0.336 -1.239 -3.496", "H -0.047 0.365 -3.757", "H -1.419 0.210 -1.778", "H -1.104 -0.058 -0.195", "H 1.144 -0.735 -4.001", "H 2.457 0.455 0.298", "H 2.610 -1.117 2.485", "H 0.535 -2.070 1.763", "H 2.604 -2.587 0.601", "H 2.406 1.392 -2.213", "H 0.542 2.867 0.509", "H -4.394 -1.375 2.261", "H -3.765 -0.702 3.804", "H -4.618 0.365 2.672", "H -0.721 1.392 -0.887", "H 0.735 1.705 2.467", "H 2.883 -1.739 -1.669", "H -1.100 1.137 2.121", "H 1.107 2.742 -0.912", "H 0.841 0.732 1.021", "H 0.796 -2.616 -1.620"], "intermediate 6": ["N 1.372 0.053 -1.226", "Si 1.431 1.093 0.442", "N 0.089 2.226 -0.432", "O 2.450 -0.111 1.204", "N -0.092 -0.043 1.051", "Si -1.190 0.635 2.301", "O 2.724 1.988 -0.286", "C -3.632 -0.856 -2.057", "C -2.385 -0.213 -1.482", "O -1.339 -0.939 -1.391", "O -2.419 0.987 -1.102", "O 1.241 2.101 1.842", "O 2.169 -2.764 0.694", "O -0.425 -3.324 -0.261", "H 0.427 -0.297 -1.469", "H 1.706 0.611 -2.016", "H -0.135 3.027 0.164", "H -0.818 1.775 -0.685", "H 1.985 -0.764 -1.169", "H 0.327 -0.899 1.431", "H -0.496 0.625 3.602", "H -1.643 1.978 1.902", "H -2.358 -0.277 2.362", "H 3.387 0.112 1.114", "H 2.812 -2.992 0.006", "H -3.396 -1.340 -3.017", "H -4.442 -0.127 -2.195", "H -3.972 -1.648 -1.368", "H 0.472 2.618 -1.296", "H 0.470 -3.065 0.050", "H 1.783 1.802 2.584", "H -0.642 -0.378 0.235", "H 2.327 -1.803 0.884", "H -0.796 -2.519 -0.680", "H 3.007 2.729 0.266"], "saddle 7": ["N 1.719 1.306 -1.121", "Si 1.546 1.303 0.793", "N 1.758 -0.627 0.627", "O 3.174 1.391 1.224", "N -1.018 0.832 -0.276", "Si -1.882 2.334 -0.403", "O 0.599 1.100 2.156", "C -2.469 -2.623 -1.259", "C -1.451 -2.432 -0.150", "O -1.863 -2.309 1.038", "O -0.224 -2.361 -0.473", "O 1.168 2.962 0.644", "O 0.581 -0.931 -2.605", "O -0.163 -1.426 2.914", "H 1.312 0.499 -1.634", "H 2.713 1.339 -1.373", "H 0.935 -1.167 0.291", "H 2.535 -0.873 0.005", "H 1.295 2.152 -1.513", "H -0.993 0.273 -1.130", "H -1.222 3.171 -1.433", "H -3.309 2.174 -0.809", "H -1.865 3.009 0.914", "H 3.486 2.294 1.374", "H -1.315 0.226 0.489", "H -3.418 -3.019 -0.873", "H -2.664 -1.635 -1.710", "H -2.074 -3.277 -2.049", "H 1.999 -1.025 1.539", "H -0.681 -1.414 3.732", "H 0.740 3.325 1.431", "H 0.267 -1.557 -1.901", "H 1.229 -1.429 -3.123", "H -0.784 -1.781 2.215", "H 0.339 0.194 2.448"], "the products' complex": ["N 2.951 1.516 0.603", "Si 1.721 0.261 1.449", "N 0.543 -1.007 2.366", "O 2.768 0.300 2.749", "N -0.134 2.204 -1.578", "Si 0.029 0.839 -2.645", "O -2.802 2.422 -0.757", "C -1.884 -3.281 -1.322", "C -0.959 -2.583 -0.343", "O 0.291 -2.685 -0.517", "O -1.483 -1.904 0.593", "O 0.536 1.407 1.326", "O 1.982 -0.779 0.199", "O -2.077 0.708 1.294", "H 3.893 1.125 0.505", "H 3.047 2.385 1.137", "H -0.234 -1.340 1.749", "H 1.045 -1.849 2.666", "H 2.641 1.780 -0.337", "H 0.207 2.064 -0.619", "H -0.535 1.233 -3.960", "H 1.426 0.375 -2.862", "H -0.754 -0.279 -2.075", "H 2.565 -0.236 3.528", "H -1.883 2.398 -1.146", "H -1.384 -4.127 -1.814", "H -2.805 -3.617 -0.826", "H -2.167 -2.550 -2.099", "H 0.109 -0.613 3.208", "H -1.996 -0.197 0.923", "H -0.421 1.147 1.398", "H 0.228 3.093 -1.928", "H -3.375 2.039 -1.440", "H -2.423 1.269 0.560", "H 1.333 -1.518 0.016"], "saddle 8": ["N 2.109 -0.653 1.729", "Si 1.481 0.100 -0.061", "N 3.108 -0.017 -0.570", "O 0.945 0.748 -1.567", "N 0.872 1.547 0.854", "Si 0.848 3.092 -0.022", "O -1.248 -1.556 2.179", "C -3.601 -0.104 -2.841", "C -2.603 -0.016 -1.702", "O -1.522 -0.667 -1.821", "O -2.892 0.711 -0.706", "O 0.374 -1.178 -0.002", "O 1.316 -3.768 0.199", "O -1.531 1.007 1.427", "H 1.358 -0.689 2.425", "H 2.879 -0.125 2.152", "H 3.377 0.248 -1.512", "H 3.899 -0.288 0.003", "H 0.041 0.486 -1.817", "H 1.285 1.675 1.783", "H 2.064 3.309 -0.835", "H -0.374 3.198 -0.844", "H 0.798 4.142 1.030", "H -0.596 -1.580 1.437", "H -0.407 1.264 1.160", "H -4.544 0.404 -2.601", "H -3.158 0.360 -3.738", "H -3.796 -1.160 -3.085", "H 2.438 -1.617 1.618", "H -0.735 -1.745 2.979", "H -0.371 -1.074 -0.655", "H 0.780 -4.174 0.897", "H 0.954 -2.856 0.111", "H -2.041 0.867 0.538", "H -1.507 0.109 1.858"], "intermediate 7": ["N -0.286 -1.056 -2.762", "Si 0.667 -1.079 -1.040", "N 1.569 -2.430 -1.566", "O 1.183 0.473 -1.330", "N 1.640 -1.083 0.701", "Si 3.354 -0.531 0.697", "O -2.970 0.331 -0.952", "C -1.428 2.516 2.109", "C -0.175 1.838 1.593", "O 0.299 0.867 2.257", "O 0.322 2.239 0.497", "O -0.819 -1.229 -0.300", "O -1.216 -1.374 2.400", "O -1.612 2.738 -1.465", "H 0.345 -0.902 -3.554", "H -0.968 -0.292 -2.784", "H 1.431 -2.883 -2.464", "H 2.232 -2.939 -0.991", "H 0.964 1.141 -0.626", "H 1.548 -1.999 1.157", "H 4.031 -1.027 -0.516", "H 4.005 -1.084 1.907", "H 3.342 0.943 0.747", "H -3.410 -0.086 -1.708", "H 1.134 -0.409 1.323", "H -1.484 2.466 3.205", "H -2.295 1.971 1.699", "H -1.491 3.558 1.768", "H -0.805 -1.919 -2.955", "H -2.218 -0.270 -0.730", "H -0.913 -1.340 0.678", "H -0.776 -0.501 2.544", "H -2.154 -1.222 2.587", "H -0.912 2.662 -0.779", "H -2.134 1.913 -1.347"], "saddle 9": ["N 2.619 -0.893 0.881", "Si 1.278 -0.670 -0.483", "N 1.797 -2.012 -1.384", "O 1.770 0.817 -0.998", "N -0.379 -0.486 -2.369", "Si -1.435 -1.855 -2.648", "O -2.560 -0.052 0.030", "C 0.033 3.415 2.863", "C 0.178 2.360 1.803", "O -0.081 1.146 2.203", "O 0.503 2.638 0.637", "O 0.007 -0.641 0.494", "O -0.793 -2.979 1.564", "O -1.725 2.265 -1.223", "H 3.579 -0.839 0.524", "H 2.535 -1.787 1.379", "H 2.619 -2.548 -1.114", "H 1.522 -2.204 -2.340", "H 1.335 1.548 -0.499", "H 0.180 -0.231 -3.187", "H -2.741 -1.470 -3.245", "H -1.691 -2.575 -1.382", "H -0.721 -2.755 -3.586", "H -1.616 -0.322 0.204", "H -0.843 0.371 -2.053", "H 0.566 3.109 3.776", "H -1.034 3.509 3.122", "H 0.409 4.382 2.507", "H 2.532 -0.160 1.594", "H -2.953 0.072 0.906", "H -0.489 -2.119 1.168", "H -0.020 0.391 1.429", "H -1.306 -3.397 0.857", "H -0.940 2.468 -0.681", "H -2.135 1.501 -0.753"]}, "run_times": ["search by a learned potential (OrbMol-v2) plus a model of solvation (35 atoms): 905 s on 32 vCPUs (AMD EPYC).", "convergence of saddles, with the descents to their ends, by B3LYP-D4 in C-PCM water, in PySCF, 13 runs (35 atoms): 458 to 1,154 s each on 16 vCPUs (AMD EPYC).", "relaxation of the lowest candidates by B3LYP-D4 in C-PCM water, in PySCF, 10 runs (35 atoms): 69 to 775 s each on 16 vCPUs (AMD EPYC, Intel Xeon).", "vibrations by B3LYP-D4 in C-PCM water, in PySCF, 18 runs (35 atoms): 804 to 1,927 s each on 32 vCPUs (AMD EPYC, Intel Xeon).", "def2-TZVPD single points in PySCF, in four functionals in SMD water, and in ωB97M-V also in C-PCM and a vacuum, 22 runs (35 atoms): 787 to 1,433 s each on 8 vCPUs (AMD EPYC, Intel Xeon).", "search by a learned potential (OrbMol-v2) plus a model of solvation, 3 runs (11 to 20 atoms): 59 to 767 s each on 16 vCPUs (AMD EPYC, Intel Xeon).", "relaxation of the lowest candidates by B3LYP-D4 in C-PCM water, in PySCF, 5 runs (3 to 20 atoms): 17 to 275 s each on 4 vCPUs (AMD EPYC, Intel Xeon).", "vibrations by B3LYP-D4 in C-PCM water, in PySCF, 2 runs (15 to 20 atoms): 123 to 231 s each on 16 vCPUs (AMD EPYC).", "search by a learned potential (OrbMol-v2) plus a model of solvation, 2 runs (3 to 7 atoms): 10 to 22 s each on 4 vCPUs (AMD EPYC).", "vibrations by B3LYP-D4 in C-PCM water, in PySCF, 3 runs (3 to 11 atoms): 7 to 155 s each on 4 vCPUs (AMD EPYC).", "def2-TZVPD single points in PySCF, in four functionals in SMD water, and in ωB97M-V also in C-PCM and a vacuum, 5 runs (3 to 20 atoms): 18 to 510 s each on 4 vCPUs (AMD EPYC)."]}